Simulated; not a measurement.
{"film": "amorphous InGaZnO₄ of low density (5.24 g/cm³)", "defect": "one added H", "series": "Added H atoms in amorphous InGaZnO₄ of low density (5.24 g/cm³), from site to site", "method": "Plane-wave PAW DFT in our DFT code, at the one k-point (¼, ¼, ¼) and at the film's own fixed lattice. r²SCAN found the structures, with the middle of a smooth cutoff at 330 eV in the searches and then at 540 eV. HSE06, DD-PBE0 and HISS are single points at those structures, at 510 eV. DD-PBE0 has 1/ε∞ = 0.307 of exact exchange, by the film's calculated ε∞, and HISS is a double range-separated hybrid. An even number of electrons was relaxed without spin, and then tested for a lower magnetic state in r²SCAN, but in the hybrids only at saddles with a narrow gap. \"HSE06, relaxed\" is no single point, but has each structure converged again in HSE06. At each charge DFT relaxed starting structures about the site, and for a full shell that stayed there a learned potential proposed more. The lowest form at the site was taken, which needn't be the lowest in the cell. Where hops were searched, it then settled, step by step, into any lower minimum that it reaches with its electrons kept, either over less than 0.2 eV or, if that minimum is no hop away, by a way no higher than its lowest hop. Values are for the settled form unless they say otherwise. H was searched throughout one sphere, of radius 3.5 Å about an O, so its forms lie at different places. At +1 it's a hydroxyl. At −1 it was searched as H⁻ on metal, and separately as a hydroxyl beside two electrons that metals trap within 4.2 Å of the H, and a level takes the lower of those in each method unless it says otherwise. That second search mostly began by drawing two metals together as the O between them made way. It had no learned potential, hops or settling, so how fast its form arises is unknown, and charge 0 wasn't started from it. A hop moves an O or H by over 1.5 Å to another site, or changes what an H is bonded to. It keeps any trapped electrons at every minimum and saddle on its way, and in r²SCAN has a barrier back of at least 0.15 eV. Its barrier is r²SCAN's highest saddle over the start, with no zero-point energy or correction for images. Where it has several, those within 0.1 eV of that one were tested too, and some lower ones, as where its prefactor is large. Its rate adds the waiting time over any of them that lengthens the wait by a quarter or more in some method. An untested one may still be the slowest. A rate is along that one way, and counts no time in any minimum but the start. A hop's end may fall further. A single hop may be undone, so these aren't the activation energies of diffusion. Climbing-image nudged elastic bands (NEBs) ran towards the likeliest neighbouring minima. A saddle was sought at each hump, and any that converged was relaxed down both sides, until saddles, or NEBs with no hump, joined the two ends, or a few rounds had run. The lowest hops found are given, with each sort of end in turn. Rates are from harmonic transition-state theory with quantum modes and no thermal expansion, times Skodje and Truhlar's tunnelling factor for a parabolic barrier. A prefactor is one saddle's rate divided by exp(−barrier/kT), so it includes the zero-point energy, which the barrier leaves out. Every method's rate has r²SCAN's prefactor, in which any other mode within 15 cm⁻¹ of zero counts as 15. The modes are the whole cell's, at the lower cutoff. Structures and charges are r²SCAN's. In, Ga and Zn count as bonded to O within 2.65, 2.35 and 2.5 Å, and to H within 2.45, 2.2 and 2.25. A bond to O is broken or made if it passes that by 0.15 Å on both sides. Coordinates are in Å from the O, the vacant site, the H or the middle of two H.", "film's_making": "The film is modelled by 8 cubic, periodic and stoichiometric cells of 168 atoms, with no surface and no hydrogen of their own. A learned potential cooled each from a melt, at 10 K/ps from 1,900 to 700 K, in a swollen box that it then released, which left it less dense, with wider voids. r²SCAN relaxed the cells to zero pressure, though a cube keeps a shear stress of about 1 GPa, and aged them: it put a vacancy (neutral, and +2) or a proton at each O, or a hydride beside each metal atom, relaxed, undid that and relaxed again, and kept any form that was over 0.04 eV lower with no O–O or metal–metal bond. A wider search can still find lower ones. A sputtered or ALD film isn't made so, and its structure may differ.", "known_errors": "At 34 sites r²SCAN's search was repeated with twice the effort and another seed. Of their 50 lowest barriers, 37 stayed within 0.05 eV. The rest moved by a median of 24%, and three several-fold, mostly as the defect began in another form. At the full cutoff and with opposite finite differences, 12 hops' r²SCAN prefactors moved by 0.08 of a decade (root mean square; 20%), but the harmonic approximation itself wasn't tested. Converged again in cells eight times as large, in r²SCAN at the lower cutoff, 61 barriers moved by 0.10 eV (root mean square; 12% of their mean), and most where the defect rearranges the film widely. Nine more had saddles whose filled level lay over r²SCAN's conduction edge or within 0.3 eV of it, and at least four of those ionised. Even with their electrons kept at the defect, the nine fell by 25% on average (17% in HSE06 at those structures), and two by over 75%. At the same structures, 31 r²SCAN barriers differed in VASP by 0.05 eV (root mean square; 6%). Against the RPA at the same structures, 36 barriers of defects with H were on average 12% lower in r²SCAN, and 7 to 8% in HSE06 and DD-PBE0, while HISS's scattered by 12%. For 24 of bare vacancies, the root mean square difference was 5% in HSE06 and DD-PBE0, 10% in r²SCAN and 14% in HISS. ", "lab_check": "We found no measurement of single hops in a film, or of H⁻'s, so only H⁺'s long-range diffusion was tested. For H⁺ in crystalline In₂O₃, HSE06's diffusivity at 450 °C was 6 times the measured one, within our bar of 30 times, but its activation energy was 44% (0.21 eV) too high, which misses our bar of 25%. In amorphous InGaZnO₄, HSE06's diffusivity (a geometric mean of eight cells) was off from four measured ones by a factor of 12 (from the logarithms' root mean square), within the bar of 30, being about 12 times too low at 100 °C and 19 times too high at 400. Its activation energy was 54% (0.44 eV) over the slope through those four, which misses the bar of 25%, and the other methods' were 46 to 68% over. The search was widened after the first comparison, in which HSE06 had a factor of 14 and 61%. The four are from one study, by way of a later paper's figure, of films rich in H whose ratio we took to be 1:1:1, and don't lie on one line: deuterium's slope up to 200 °C is 0.89 eV, and H's from 300 °C is 1.29. In crystalline ZnO, where we set no bar as measured slopes disagree, HSE06's diffusivity at 300 °C was about 85 times two measured ones, which traps may lower. Models of films' anneals and transistors' drift that were built on like calculations have missed their tests against measurements.", "cell": {"atoms": "In24 Ga24 Zn24 O96", "side_Å": 13.5, "film's_density_g/cm³": 5.24}, "site": "cell 4, site 124, an O that was chosen at random, apart from its cell's others", "charges": [{"charge": "+1", "start": {"hydrogen_is": "a hydroxyl", "hydrogen": [{"nearest_O_Å": 0.971, "next_O_Å": 2.15, "between_those_O_Å": 3.04, "nearest_O's_metals": "Zn at 2.03 Å (4 O), Zn at 2.11 Å (4 O), Zn at 2.12 Å (4 O)", "Bader_charge_e": 0.58}]}, "search": "17 relaxations at neighbouring places, 62 NEBs and 66 saddles", "hops": [{"hop": "the proton moves to another O", "saddles_on_the_way": 3, "H_moves_Å": [3.21], "film's_change": {"furthest_move": "In by 1.20 Å", "move_over_0.5_Å": "1 In and 4 O", "bonds_broken": "1 In–O and 1 Zn–O", "bonds_made": "2 In–O"}, "saddle": {"its_unstable_mode_moves_most": "H", "hydrogen": [{"nearest_O_Å": 1.17, "next_O_Å": 1.32, "between_those_O_Å": 2.49, "nearest_O's_metals": "Zn at 2.00 Å (3 O), Zn at 2.01 Å (4 O), In at 2.12 Å (5 O)", "Bader_charge_e": 0.62}], "atoms_within_3.5_Å_of_the_moving_H_xyz": "H 0.00 0.00 0.00; O -0.52 -0.31 -1.00; O 0.57 0.40 1.12; Zn 0.23 1.32 -1.90; Zn 2.14 -0.92 0.85; Zn -0.66 -0.39 2.42; Zn -2.40 -0.85 -0.55; O -2.39 -0.51 1.40; O 1.90 -2.05 -0.67; In 0.28 -1.86 -2.21; O 2.01 0.94 -2.17; O -0.56 -2.31 2.21; In 1.96 1.81 1.98; O 3.23 0.73 0.64", "imaginary_wavenumber_cm⁻¹": 797}, "end": {"hydrogen_is": "a hydroxyl", "hydrogen": [{"nearest_O_Å": 0.976, "next_O_Å": 2.32, "between_those_O_Å": 2.83, "nearest_O's_metals": "Zn at 2.03 Å (4 O), Zn at 2.08 Å (4 O), In at 2.13 Å (5 O)", "Bader_charge_e": 0.59}]}, "end_over_the_start_eV": {"r²SCAN": 0.56, "HSE06": 0.54, "DD-PBE0": 0.53, "HISS": 0.55, "HSE06, relaxed": 0.54}, "barrier_eV": {"r²SCAN": 0.87, "HSE06": 0.86, "DD-PBE0": 0.87, "HISS": 0.88, "HSE06, relaxed": 0.86}, "barrier's_range_across_methods": {"eV": 0.02, "percent_of_their_mean": 3}, "zero-point_change_eV": -0.1, "other_saddles_that_slow_it": [{"over_r²SCAN's_highest_eV": {"r²SCAN": -0.06, "HSE06": -0.09, "DD-PBE0": -0.11, "HISS": -0.13}, "imaginary_wavenumber_cm⁻¹": 51, "zero-point_change_eV": 0.03, "prefactor_THz": {"100 °C": 6.3, "250 °C": 7.3, "400 °C": 7.6}}], "rates": {"100 °C": {"prefactor_THz": 590.0, "log10_of_the_rate_per_second": {"r²SCAN": 1.8, "HSE06": 2.3, "DD-PBE0": 2.5, "HISS": 2.4, "HSE06, relaxed": 2.3}, "range_in_decades": 0.6, "H's_rate_over_D's": 1.2}, "250 °C": {"prefactor_THz": 250.0, "log10_of_the_rate_per_second": {"r²SCAN": 5.0, "HSE06": 5.3, "DD-PBE0": 5.5, "HISS": 5.4, "HSE06, relaxed": 5.3}, "range_in_decades": 0.4, "H's_rate_over_D's": 1.2}, "400 °C": {"prefactor_THz": 150.0, "log10_of_the_rate_per_second": {"r²SCAN": 6.8, "HSE06": 7.0, "DD-PBE0": 7.1, "HISS": 7.1, "HSE06, relaxed": 7.0}, "range_in_decades": 0.3, "H's_rate_over_D's": 1.2}}, "notes": ["Its rates, and H's over D's (in r²SCAN), count the other saddle given too, while the barrier and the prefactor beside them are those of r²SCAN's highest alone. A height over it is from single points at both saddles, as the search left them, with spin tested only at a narrow gap. Relaxed HSE06 takes HSE06's."]}, {"hop": "the proton moves to another O", "saddles_on_the_way": 4, "at_the_highest": "a rearrangement on the way", "H_moves_Å": [2.9], "film's_change": {"furthest_move": "In by 1.10 Å", "move_over_0.5_Å": "1 In, 3 O and 2 Zn", "bonds_broken": "1 In–O and 2 Zn–O", "bonds_made": "2 In–O and 2 Zn–O"}, "saddle": {"its_unstable_mode_moves_most": "Zn", "hydrogen": [{"nearest_O_Å": 1.009, "next_O_Å": 1.58, "between_those_O_Å": 2.55, "nearest_O's_metals": "Zn at 1.98 Å (4 O), Zn at 2.05 Å (3 O), In at 2.37 Å (6 O)", "Bader_charge_e": 0.59}], "atoms_within_3.5_Å_of_the_moving_H_xyz": "H 0.00 0.00 0.00; O -0.49 0.64 -0.61; O 0.83 -1.27 0.44; Zn 0.62 -0.44 -1.96; Zn -2.16 -0.27 -0.04; In 1.11 2.34 -0.21; Ga 2.07 -0.54 1.50; O 1.89 0.95 -1.64; O -2.17 0.62 1.75; O 2.31 1.27 1.22; O -1.95 -2.19 -0.27; In -0.37 -2.94 0.80; In -0.81 -0.30 3.23; O 0.19 3.02 1.57", "imaginary_wavenumber_cm⁻¹": 74}, "end": {"hydrogen_is": "a hydroxyl", "hydrogen": [{"nearest_O_Å": 1.022, "next_O_Å": 1.58, "between_those_O_Å": 2.59, "nearest_O's_metals": "Ga at 1.82 Å (4 O), In at 2.16 Å (5 O)", "Bader_charge_e": 0.63}]}, "end_over_the_start_eV": {"r²SCAN": 0.69, "HSE06": 0.63, "DD-PBE0": 0.59, "HISS": 0.61, "HSE06, relaxed": 0.63}, "barrier_eV": {"r²SCAN": 0.89, "HSE06": 0.84, "DD-PBE0": 0.8, "HISS": 0.76, "HSE06, relaxed": 0.84}, "barrier's_range_across_methods": {"eV": 0.13, "percent_of_their_mean": 16}, "zero-point_change_eV": 0.03, "rates": {"100 °C": {"prefactor_THz": 9.8, "log10_of_the_rate_per_second": {"r²SCAN": 1.0, "HSE06": 1.6, "DD-PBE0": 2.1, "HISS": 2.7, "HSE06, relaxed": 1.6}, "range_in_decades": 1.7, "H's_rate_over_D's": 1.1}, "250 °C": {"prefactor_THz": 11.0, "log10_of_the_rate_per_second": {"r²SCAN": 4.5, "HSE06": 5.0, "DD-PBE0": 5.3, "HISS": 5.7, "HSE06, relaxed": 5.0}, "range_in_decades": 1.2, "H's_rate_over_D's": 1.1}, "400 °C": {"prefactor_THz": 12.0, "log10_of_the_rate_per_second": {"r²SCAN": 6.4, "HSE06": 6.8, "DD-PBE0": 7.0, "HISS": 7.4, "HSE06, relaxed": 6.8}, "range_in_decades": 1.0, "H's_rate_over_D's": 1.1}}}, {"hop": "the proton moves to another O", "saddles_on_the_way": 1, "H_moves_Å": [2.79], "film's_change": {"furthest_move": "In by 1.27 Å", "move_over_0.5_Å": "1 In, 4 O and 1 Zn", "bonds_broken": "1 In–O and 1 Zn–O", "bonds_made": "1 In–O"}, "saddle": {"its_unstable_mode_moves_most": "H", "hydrogen": [{"nearest_O_Å": 1.129, "next_O_Å": 1.34, "between_those_O_Å": 2.46, "nearest_O's_metals": "Ga at 1.89 Å (4 O), In at 2.12 Å (5 O)", "Bader_charge_e": 0.62}], "atoms_within_3.5_Å_of_the_moving_H_xyz": "H 0.00 0.00 0.00; O 1.09 0.10 0.27; O -1.31 -0.23 -0.15; Zn -0.60 -2.08 0.01; In 0.87 1.88 1.40; O 0.10 2.65 -0.36; Zn -1.85 0.18 -2.04; O 0.15 -2.18 1.84; Ga 2.93 0.12 -0.19; In 0.76 1.81 -2.20; Zn -2.63 -0.84 1.19; O -0.16 0.20 -3.02; O -0.35 -2.90 -1.68; O 1.79 0.52 2.83; Ga 1.36 -1.28 2.83; O 2.72 1.37 -1.50", "imaginary_wavenumber_cm⁻¹": 480}, "end": {"hydrogen_is": "a hydroxyl", "hydrogen": [{"nearest_O_Å": 0.986, "next_O_Å": 1.9, "between_those_O_Å": 2.84, "nearest_O's_metals": "Ga at 1.96 Å (4 O), In at 2.24 Å (5 O), Zn at 2.24 Å (5 O)", "Bader_charge_e": 0.59}]}, "end_over_the_start_eV": {"r²SCAN": 0.39, "HSE06": 0.33, "DD-PBE0": 0.32, "HISS": 0.32, "HSE06, relaxed": 0.32}, "barrier_eV": {"r²SCAN": 1.0, "HSE06": 1.0, "DD-PBE0": 1.01, "HISS": 1.04, "HSE06, relaxed": 1.0}, "barrier's_range_across_methods": {"eV": 0.04, "percent_of_their_mean": 4}, "zero-point_change_eV": -0.12, "rates": {"100 °C": {"prefactor_THz": 110.0, "log10_of_the_rate_per_second": {"r²SCAN": 0.5, "HSE06": 0.5, "DD-PBE0": 0.4, "HISS": -0.1, "HSE06, relaxed": 0.5}, "range_in_decades": 0.6, "H's_rate_over_D's": 3.3}, "250 °C": {"prefactor_THz": 42.0, "log10_of_the_rate_per_second": {"r²SCAN": 4.0, "HSE06": 4.0, "DD-PBE0": 3.9, "HISS": 3.6, "HSE06, relaxed": 4.0}, "range_in_decades": 0.4, "H's_rate_over_D's": 2.4}, "400 °C": {"prefactor_THz": 25.0, "log10_of_the_rate_per_second": {"r²SCAN": 5.9, "HSE06": 5.9, "DD-PBE0": 5.8, "HISS": 5.6, "HSE06, relaxed": 5.9}, "range_in_decades": 0.3, "H's_rate_over_D's": 2.0}}}]}, {"charge": "−1", "start": {"hydrogen_is": "H on metal", "hydrogen": [{"nearest_O_Å": 2.441, "its_metals": "Zn at 1.83 Å (4 O), In at 1.90 Å (5 O)", "Bader_charge_e": -0.47}]}, "search": "41 relaxations at neighbouring places, 14 NEBs and 25 saddles", "ionising": "It can give electrons to the conduction band, as it becomes a hydroxyl. In r²SCAN the lowest such way found has its top 0.86 eV over the start. That is only an upper bound, and has no rate, since the band lies well over its true edge at this k-point.", "hops": [{"hop": "H moves among the metals", "saddles_on_the_way": 2, "H_moves_Å": [2.59], "film's_change": {"furthest_move": "In by 1.23 Å", "move_over_0.5_Å": "1 In, 5 O and 2 Zn", "bonds_broken": "2 In–O, 1 Ga–O and 1 Zn–O", "bonds_made": "3 In–O and 3 Zn–O"}, "saddle": {"its_unstable_mode_moves_most": "O", "hydrogen": [{"nearest_O_Å": 2.411, "its_metals": "In at 1.79 Å (4 O)", "Bader_charge_e": -0.43}], "moving_O's_metals": "Ga at 1.82 Å (4 O), In at 2.12 Å (5 O), Zn at 2.12 Å (5 O)", "atoms_within_3.5_Å_of_the_moving_O_xyz": "O 0.00 0.00 0.00; Ga -0.21 -0.16 1.80; In 1.79 -0.44 -1.04; Zn -1.34 0.09 -1.64; O 0.48 0.57 -2.51; H -0.18 -1.98 -1.74; O 1.31 0.69 2.45; In -0.13 -2.87 -0.19; O -0.21 -2.05 2.10; In 1.72 2.20 0.97; O -1.64 0.74 2.47; O -3.03 0.27 -0.46; O 3.06 0.70 0.08; Zn 0.34 2.47 -2.17; O 1.97 -2.68 -0.43", "imaginary_wavenumber_cm⁻¹": 110}, "end": {"hydrogen_is": "H on metal", "hydrogen": [{"nearest_O_Å": 2.503, "its_metals": "In at 1.87 Å (5 O), In at 2.13 Å (5 O)", "Bader_charge_e": -0.46}]}, "end_over_the_start_eV": {"r²SCAN": 0.19, "HSE06": 0.22, "DD-PBE0": 0.24, "HISS": 0.3, "HSE06, relaxed": 0.22}, "barrier_eV": {"r²SCAN": 0.42, "HSE06": 0.41, "DD-PBE0": 0.43, "HISS": 0.47, "HSE06, relaxed": 0.4}, "barrier's_range_across_methods": {"eV": 0.07, "percent_of_their_mean": 17}, "zero-point_change_eV": -0.03, "other_saddles_that_slow_it": [{"over_r²SCAN's_highest_eV": {"r²SCAN": -0.19, "HSE06": -0.16, "DD-PBE0": -0.15, "HISS": -0.12}, "imaginary_wavenumber_cm⁻¹": 40, "zero-point_change_eV": -0.05, "prefactor_THz": {"100 °C": 14.0, "250 °C": 10.0, "400 °C": 9.1}}], "rates": {"100 °C": {"prefactor_THz": 44.0, "log10_of_the_rate_per_second": {"r²SCAN": 8.0, "HSE06": 8.1, "DD-PBE0": 7.9, "HISS": 7.3, "HSE06, relaxed": 8.2}, "range_in_decades": 1.0, "H's_rate_over_D's": 1.0}, "250 °C": {"prefactor_THz": 44.0, "log10_of_the_rate_per_second": {"r²SCAN": 9.6, "HSE06": 9.7, "DD-PBE0": 9.5, "HISS": 9.0, "HSE06, relaxed": 9.7}, "range_in_decades": 0.7, "H's_rate_over_D's": 1.0}, "400 °C": {"prefactor_THz": 44.0, "log10_of_the_rate_per_second": {"r²SCAN": 10.5, "HSE06": 10.5, "DD-PBE0": 10.3, "HISS": 9.9, "HSE06, relaxed": 10.5}, "range_in_decades": 0.6, "H's_rate_over_D's": 1.0}}, "notes": ["Its rates, and H's over D's (in r²SCAN), count the other saddle given too, while the barrier and the prefactor beside them are those of r²SCAN's highest alone. A height over it is from single points at both saddles, as the search left them, with spin tested only at a narrow gap. Relaxed HSE06 takes HSE06's."]}, {"hop": "from H on metal to a hydroxyl", "saddles_on_the_way": 2, "H_moves_Å": [4.18], "film's_change": {"furthest_move": "O by 1.19 Å", "move_over_0.5_Å": "6 O, 2 Zn and 1 In", "bonds_broken": "2 In–O, 1 Ga–O and 1 Zn–O", "bonds_made": "1 In–O and 3 Zn–O"}, "saddle": {"its_unstable_mode_moves_most": "H", "hydrogen": [{"nearest_O_Å": 1.746, "its_metals": "In at 1.69 Å (4 O)", "Bader_charge_e": -0.2}], "atoms_within_3.5_Å_of_the_moving_H_xyz": "H 0.00 0.00 0.00; In -1.67 0.24 -0.11; O 1.67 0.46 0.21; Ga 1.52 -0.10 -1.65; In 0.87 2.40 -0.24; Zn 2.09 -1.29 0.88; O -1.11 2.46 0.64; O 0.20 -0.80 -2.74; O -2.13 -1.87 -0.53; O 0.62 -2.46 1.39; O 1.42 1.69 -2.13; O 2.80 -1.37 -1.24; In -1.10 -2.40 -2.29", "imaginary_wavenumber_cm⁻¹": 111}, "end": {"hydrogen_is": "a hydroxyl", "hydrogen": [{"nearest_O_Å": 0.966, "next_O_Å": 2.62, "between_those_O_Å": 2.94, "nearest_O's_metals": "Zn at 2.00 Å (4 O), Ga at 2.04 Å (4 O), In at 2.56 Å (5 O)", "Bader_charge_e": 0.56}], "trapped_electrons": {"of_the_highest_filled_level": "In with 3 O has 26% (and gains 0.91 e), In with 5 O has 8% (and gains 0.19 e)", "closest_of_those_metals": "In–In at 2.91 Å, against 3.21 in the perfect film"}}, "end_over_the_start_eV": {"r²SCAN": -0.27, "HSE06": -0.37, "DD-PBE0": -0.34, "HISS": -0.23, "HSE06, relaxed": -0.37}, "barrier_eV": {"r²SCAN": 1.12, "HSE06": 1.08, "DD-PBE0": 1.11, "HISS": 1.15, "HSE06, relaxed": 1.08}, "barrier's_range_across_methods": {"eV": 0.07, "percent_of_their_mean": 6}, "zero-point_change_eV": -0.03, "rates": {"100 °C": {"prefactor_THz": 60.0, "log10_of_the_rate_per_second": {"r²SCAN": -1.3, "HSE06": -0.8, "DD-PBE0": -1.2, "HISS": -1.7, "HSE06, relaxed": -0.8}, "range_in_decades": 0.9, "H's_rate_over_D's": 1.1}, "250 °C": {"prefactor_THz": 62.0, "log10_of_the_rate_per_second": {"r²SCAN": 3.0, "HSE06": 3.4, "DD-PBE0": 3.1, "HISS": 2.8, "HSE06, relaxed": 3.4}, "range_in_decades": 0.7, "H's_rate_over_D's": 1.0}, "400 °C": {"prefactor_THz": 64.0, "log10_of_the_rate_per_second": {"r²SCAN": 5.4, "HSE06": 5.7, "DD-PBE0": 5.5, "HISS": 5.2, "HSE06, relaxed": 5.7}, "range_in_decades": 0.5, "H's_rate_over_D's": 1.0}}}]}], "note_on_the_runs": "A run of rough relaxations has up to four, with the time of all and the steps of the longest.", "run_times": ["rough r²SCAN relaxations of a search, in our DFT code, 18 runs (169 atoms): 96 to 595 s each on 8 vCPUs (AMD EPYC, Intel Xeon).", "rough r²SCAN bands, with their saddles and descents, in our DFT code, 76 runs (169 atoms): 295 to 3,412 s each on 8 vCPUs (AMD EPYC, Intel Xeon).", "r²SCAN saddle search and single point, in our DFT code, 6 runs (169 atoms): 335 to 502 s each on 8 vCPUs (AMD EPYC).", "single points in HSE06, DD-PBE0, HISS, with the search for lower states, in our DFT code, 10 runs (169 atoms): 42 to 70 s each on one H200.", "HSE06 saddle search and single point, in our DFT code, 4 runs (169 atoms): 31 to 41 s each on one H200.", "r²SCAN relaxation and single point, in our DFT code, 5 runs (169 atoms): 280 to 391 s each on 8 vCPUs (AMD EPYC).", "HSE06 relaxation and single point, in our DFT code, 5 runs (169 atoms): 21 to 31 s each on one H200.", "the whole cell's rough r²SCAN force constants, by finite differences, in our DFT code, 7 runs (169 atoms): 166 to 206 s each on one H200.", "HSE06 saddle search and single point, in our DFT code (169 atoms): 36 s on one H100.", "the whole cell's rough r²SCAN force constants, by finite differences, in our DFT code, 3 runs (169 atoms): 198 to 219 s each on one H100.", "single points in r²SCAN, HSE06, DD-PBE0, HISS, with the search for lower states, in our DFT code, 6 runs (169 atoms): 41 to 45 s each on one H100."]}